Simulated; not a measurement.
{"series": "on 4H-SiC(0001), with one OH on each top Si atom: MMe₃ binds at O–H and loses Me as CH₄", "what_changes": "the central atom M", "about": "These values are gathered from the members' own records, and the series may have further members that aren't given here. A pair of members is compared in the methods that have both. The methods disagree on it if two put it in opposite orders, each by more than any stated margin, and it's otherwise too close to tell if one is within that margin. Signs are counted likewise. A percentage is null where the mean size is within the margin. Agreement between methods doesn't show that they're right.", "quantities": [{"quantity": "the barrier from the lowest earlier minimum on the surface to the saddle, in eV", "methods_and_checks": ["Plane-wave PAW DFT on slabs in VASP 6.6.1, with no zero-point terms. A learned potential proposed the structures, r²SCAN+rVV10 converged them, and any other method is a single point on those. This sort of step missed our check against measurements. Against 4 measured apparent activation energies, of silanes with silica's OH and of water with Al–CH₃, with zero-point terms added, r²SCAN+rVV10 was off by 0.27 eV on average (31% of their mean size), and too low in 2. On the same structures the error was 0.26 eV (30%) in HSE06-D3(BJ), 0.28 eV (33%) in rev-vdW-DF2, 0.48 eV (56%) in RPBE. Of 5 differences over 0.3 eV between those cases, r²SCAN+rVV10 had the right sign in 3, and was off by 0.45 eV (55%) on average. One reference was measured in supercritical CO₂, and one is our slope through two measured rates. No barrier of a metal precursor, or on a nitride, was checked. As a rough test of energies, one molecule's ligand exchanges in r²SCAN+rVV10 released this share of a whole cycle's measured heat, which includes the film's condensation: 72% for Al₂O₃. These checks, and any counts of repeated searches, are from calculations in our DFT code, another code. On our DFT code's structures for 81 cases, VASP's barriers and energies differed from that code's by a mean 0.016 eV in r²SCAN+rVV10 (1.4% of their mean size), by 0.009 eV or less in HSE06-D3(BJ) and RPBE (under 1%), and by 0.031 eV in rev-vdW-DF2 (3%). In the 38 quickest of 64 cases that were repeated whole, r²SCAN+rVV10's values differed by a median 0.013 eV (1%). But three of those searches ended with another path or site, and had values up to fourfold, or 1.5 eV, apart. RPBE has no dispersion term, so can put a state that dispersion binds, as it does a large adsorbed molecule, far too high. The methods' agreement is therefore also counted without it. A value “on a cluster” is a hybrid's on the slab, corrected to the named method on a cluster that is cut from it, and so isn't independent of that hybrid's."], "members": [{"member": "Al (monomer)", "note": "Its own record lists a doubt.", "r²SCAN+rVV10": 0.47, "CCSD(T) on a cluster": 0.65, "HSE06-D3(BJ)": 0.55, "rev-vdW-DF2": 0.41, "RPBE": 0.53, "ωB97M-V on a cluster": 0.63}, {"member": "In", "r²SCAN+rVV10": 0.54, "CCSD(T) on a cluster": 0.7, "HSE06-D3(BJ)": 0.63, "rev-vdW-DF2": 0.56, "RPBE": 0.81, "ωB97M-V on a cluster": 0.66}], "agreement": {"margin": 0.03, "all methods but CCSD(T) on a cluster and RPBE and ωB97M-V on a cluster": {"on_each_member's_sign": {"agree": 2, "disagree": 0}, "on_each_pair's_order": {"agree": 1, "disagree": 0}}, "all methods": {"on_each_member's_sign": {"agree": 2, "disagree": 0}, "on_each_pair's_order": {"agree": 0, "disagree": 0, "too_close_to_tell": 1}}, "HSE06-D3(BJ) against r²SCAN+rVV10": {"on_each_member's_sign": {"agree": 2, "disagree": 0}, "on_each_pair's_order": {"agree": 1, "disagree": 0}, "mean_difference": 0.085, "mean_absolute_difference_as_percent_of_the_mean_size": 16.8, "mean_absolute_difference_in_changes_between_members_as_percent_of_their_mean_size": 14.3}, "rev-vdW-DF2 against r²SCAN+rVV10": {"on_each_member's_sign": {"agree": 2, "disagree": 0}, "on_each_pair's_order": {"agree": 1, "disagree": 0}, "mean_difference": -0.02, "mean_absolute_difference_as_percent_of_the_mean_size": 7.9, "mean_absolute_difference_in_changes_between_members_as_percent_of_their_mean_size": 114.3}, "CCSD(T) on a cluster against r²SCAN+rVV10": {"on_each_member's_sign": {"agree": 2, "disagree": 0}, "on_each_pair's_order": {"agree": 1, "disagree": 0}, "mean_difference": 0.17, "mean_absolute_difference_as_percent_of_the_mean_size": 33.7, "mean_absolute_difference_in_changes_between_members_as_percent_of_their_mean_size": 28.6}, "RPBE against r²SCAN+rVV10": {"on_each_member's_sign": {"agree": 2, "disagree": 0}, "on_each_pair's_order": {"agree": 1, "disagree": 0}, "mean_difference": 0.165, "mean_absolute_difference_as_percent_of_the_mean_size": 32.7, "mean_absolute_difference_in_changes_between_members_as_percent_of_their_mean_size": 300.0}, "ωB97M-V on a cluster against r²SCAN+rVV10": {"on_each_member's_sign": {"agree": 2, "disagree": 0}, "on_each_pair's_order": {"agree": 0, "disagree": 0, "too_close_to_tell": 1}, "mean_difference": 0.14, "mean_absolute_difference_as_percent_of_the_mean_size": 27.7, "mean_absolute_difference_in_changes_between_members_as_percent_of_their_mean_size": 57.1}}}, {"quantity": "the largest rise on the whole way from the reactants to the products, any desorption included, in eV", "methods_and_checks": ["Plane-wave PAW DFT on slabs in VASP 6.6.1, with no zero-point terms. A learned potential proposed the structures, r²SCAN+rVV10 converged them, and any other method is a single point on those. This sort of step missed our check against measurements. Against 4 measured apparent activation energies, of silanes with silica's OH and of water with Al–CH₃, with zero-point terms added, r²SCAN+rVV10 was off by 0.27 eV on average (31% of their mean size), and too low in 2. On the same structures the error was 0.26 eV (30%) in HSE06-D3(BJ), 0.28 eV (33%) in rev-vdW-DF2, 0.48 eV (56%) in RPBE. Of 5 differences over 0.3 eV between those cases, r²SCAN+rVV10 had the right sign in 3, and was off by 0.45 eV (55%) on average. One reference was measured in supercritical CO₂, and one is our slope through two measured rates. No barrier of a metal precursor, or on a nitride, was checked. As a rough test of energies, one molecule's ligand exchanges in r²SCAN+rVV10 released this share of a whole cycle's measured heat, which includes the film's condensation: 72% for Al₂O₃. These checks, and any counts of repeated searches, are from calculations in our DFT code, another code. On our DFT code's structures for 81 cases, VASP's barriers and energies differed from that code's by a mean 0.016 eV in r²SCAN+rVV10 (1.4% of their mean size), by 0.009 eV or less in HSE06-D3(BJ) and RPBE (under 1%), and by 0.031 eV in rev-vdW-DF2 (3%). In the 38 quickest of 64 cases that were repeated whole, r²SCAN+rVV10's values differed by a median 0.013 eV (1%). But three of those searches ended with another path or site, and had values up to fourfold, or 1.5 eV, apart. RPBE has no dispersion term, so can put a state that dispersion binds, as it does a large adsorbed molecule, far too high. The methods' agreement is therefore also counted without it. A value “on a cluster” is a hybrid's on the slab, corrected to the named method on a cluster that is cut from it, and so isn't independent of that hybrid's."], "members": [{"member": "Al (monomer)", "note": "Its own record lists a doubt.", "r²SCAN+rVV10": 0.47, "CCSD(T) on a cluster": 0.65, "HSE06-D3(BJ)": 0.55, "rev-vdW-DF2": 0.41, "RPBE": 0.9, "ωB97M-V on a cluster": 0.63}, {"member": "In", "r²SCAN+rVV10": 0.54, "CCSD(T) on a cluster": 0.7, "HSE06-D3(BJ)": 0.63, "rev-vdW-DF2": 0.56, "RPBE": 1.16, "ωB97M-V on a cluster": 0.66}], "agreement": {"margin": 0.03, "all methods but CCSD(T) on a cluster and RPBE and ωB97M-V on a cluster": {"on_each_member's_sign": {"agree": 2, "disagree": 0}, "on_each_pair's_order": {"agree": 1, "disagree": 0}}, "all methods": {"on_each_member's_sign": {"agree": 2, "disagree": 0}, "on_each_pair's_order": {"agree": 0, "disagree": 0, "too_close_to_tell": 1}}, "HSE06-D3(BJ) against r²SCAN+rVV10": {"on_each_member's_sign": {"agree": 2, "disagree": 0}, "on_each_pair's_order": {"agree": 1, "disagree": 0}, "mean_difference": 0.085, "mean_absolute_difference_as_percent_of_the_mean_size": 16.8, "mean_absolute_difference_in_changes_between_members_as_percent_of_their_mean_size": 14.3}, "rev-vdW-DF2 against r²SCAN+rVV10": {"on_each_member's_sign": {"agree": 2, "disagree": 0}, "on_each_pair's_order": {"agree": 1, "disagree": 0}, "mean_difference": -0.02, "mean_absolute_difference_as_percent_of_the_mean_size": 7.9, "mean_absolute_difference_in_changes_between_members_as_percent_of_their_mean_size": 114.3}, "CCSD(T) on a cluster against r²SCAN+rVV10": {"on_each_member's_sign": {"agree": 2, "disagree": 0}, "on_each_pair's_order": {"agree": 1, "disagree": 0}, "mean_difference": 0.17, "mean_absolute_difference_as_percent_of_the_mean_size": 33.7, "mean_absolute_difference_in_changes_between_members_as_percent_of_their_mean_size": 28.6}, "RPBE against r²SCAN+rVV10": {"on_each_member's_sign": {"agree": 2, "disagree": 0}, "on_each_pair's_order": {"agree": 1, "disagree": 0}, "mean_difference": 0.525, "mean_absolute_difference_as_percent_of_the_mean_size": 104.0, "mean_absolute_difference_in_changes_between_members_as_percent_of_their_mean_size": 271.4}, "ωB97M-V on a cluster against r²SCAN+rVV10": {"on_each_member's_sign": {"agree": 2, "disagree": 0}, "on_each_pair's_order": {"agree": 0, "disagree": 0, "too_close_to_tell": 1}, "mean_difference": 0.14, "mean_absolute_difference_as_percent_of_the_mean_size": 27.7, "mean_absolute_difference_in_changes_between_members_as_percent_of_their_mean_size": 57.1}}}, {"quantity": "the saddle's energy from the gas, in eV", "methods_and_checks": ["Plane-wave PAW DFT on slabs in VASP 6.6.1, with no zero-point terms. A learned potential proposed the structures, r²SCAN+rVV10 converged them, and any other method is a single point on those. This sort of step missed our check against measurements. Against 4 measured apparent activation energies, of silanes with silica's OH and of water with Al–CH₃, with zero-point terms added, r²SCAN+rVV10 was off by 0.27 eV on average (31% of their mean size), and too low in 2. On the same structures the error was 0.26 eV (30%) in HSE06-D3(BJ), 0.28 eV (33%) in rev-vdW-DF2, 0.48 eV (56%) in RPBE. Of 5 differences over 0.3 eV between those cases, r²SCAN+rVV10 had the right sign in 3, and was off by 0.45 eV (55%) on average. One reference was measured in supercritical CO₂, and one is our slope through two measured rates. No barrier of a metal precursor, or on a nitride, was checked. As a rough test of energies, one molecule's ligand exchanges in r²SCAN+rVV10 released this share of a whole cycle's measured heat, which includes the film's condensation: 72% for Al₂O₃. These checks, and any counts of repeated searches, are from calculations in our DFT code, another code. On our DFT code's structures for 81 cases, VASP's barriers and energies differed from that code's by a mean 0.016 eV in r²SCAN+rVV10 (1.4% of their mean size), by 0.009 eV or less in HSE06-D3(BJ) and RPBE (under 1%), and by 0.031 eV in rev-vdW-DF2 (3%). In the 38 quickest of 64 cases that were repeated whole, r²SCAN+rVV10's values differed by a median 0.013 eV (1%). But three of those searches ended with another path or site, and had values up to fourfold, or 1.5 eV, apart. RPBE has no dispersion term, so can put a state that dispersion binds, as it does a large adsorbed molecule, far too high. The methods' agreement is therefore also counted without it. A value “on a cluster” is a hybrid's on the slab, corrected to the named method on a cluster that is cut from it, and so isn't independent of that hybrid's."], "members": [{"member": "Al (monomer)", "note": "Its own record lists a doubt.", "r²SCAN+rVV10": -0.37, "CCSD(T) on a cluster": -0.16, "HSE06-D3(BJ)": -0.26, "rev-vdW-DF2": -0.26, "RPBE": 0.9, "ωB97M-V on a cluster": -0.17}, {"member": "In", "r²SCAN+rVV10": -0.17, "CCSD(T) on a cluster": -0.01, "HSE06-D3(BJ)": -0.08, "rev-vdW-DF2": 0.01, "RPBE": 1.16, "ωB97M-V on a cluster": -0.04}], "agreement": {"margin": 0.03, "all methods but CCSD(T) on a cluster and RPBE and ωB97M-V on a cluster": {"on_each_member's_sign": {"agree": 1, "disagree": 0, "too_close_to_tell": 1}, "on_each_pair's_order": {"agree": 1, "disagree": 0}}, "all methods": {"on_each_member's_sign": {"agree": 0, "disagree": 2}, "on_each_pair's_order": {"agree": 1, "disagree": 0}}, "HSE06-D3(BJ) against r²SCAN+rVV10": {"on_each_member's_sign": {"agree": 2, "disagree": 0}, "on_each_pair's_order": {"agree": 1, "disagree": 0}, "mean_difference": 0.1, "mean_absolute_difference_as_percent_of_the_mean_size": 37.0, "mean_absolute_difference_in_changes_between_members_as_percent_of_their_mean_size": 10.0}, "rev-vdW-DF2 against r²SCAN+rVV10": {"on_each_member's_sign": {"agree": 1, "disagree": 0, "too_close_to_tell": 1}, "on_each_pair's_order": {"agree": 1, "disagree": 0}, "mean_difference": 0.145, "mean_absolute_difference_as_percent_of_the_mean_size": 53.7, "mean_absolute_difference_in_changes_between_members_as_percent_of_their_mean_size": 35.0}, "CCSD(T) on a cluster against r²SCAN+rVV10": {"on_each_member's_sign": {"agree": 1, "disagree": 0, "too_close_to_tell": 1}, "on_each_pair's_order": {"agree": 1, "disagree": 0}, "mean_difference": 0.185, "mean_absolute_difference_as_percent_of_the_mean_size": 68.5, "mean_absolute_difference_in_changes_between_members_as_percent_of_their_mean_size": 25.0}, "RPBE against r²SCAN+rVV10": {"on_each_member's_sign": {"agree": 0, "disagree": 2}, "on_each_pair's_order": {"agree": 1, "disagree": 0}, "mean_difference": 1.3, "mean_absolute_difference_as_percent_of_the_mean_size": 481.5, "mean_absolute_difference_in_changes_between_members_as_percent_of_their_mean_size": 30.0}, "ωB97M-V on a cluster against r²SCAN+rVV10": {"on_each_member's_sign": {"agree": 2, "disagree": 0}, "on_each_pair's_order": {"agree": 1, "disagree": 0}, "mean_difference": 0.165, "mean_absolute_difference_as_percent_of_the_mean_size": 61.1, "mean_absolute_difference_in_changes_between_members_as_percent_of_their_mean_size": 35.0}}}, {"quantity": "the adsorption energy, in eV", "methods_and_checks": ["Plane-wave PAW DFT on slabs in VASP 6.6.1, with no zero-point terms. A learned potential proposed the structures, r²SCAN+rVV10 converged them, and any other method is a single point on those. This sort of step missed our check against measurements. Against 4 measured apparent activation energies, of silanes with silica's OH and of water with Al–CH₃, with zero-point terms added, r²SCAN+rVV10 was off by 0.27 eV on average (31% of their mean size), and too low in 2. On the same structures the error was 0.26 eV (30%) in HSE06-D3(BJ), 0.28 eV (33%) in rev-vdW-DF2, 0.48 eV (56%) in RPBE. Of 5 differences over 0.3 eV between those cases, r²SCAN+rVV10 had the right sign in 3, and was off by 0.45 eV (55%) on average. One reference was measured in supercritical CO₂, and one is our slope through two measured rates. No barrier of a metal precursor, or on a nitride, was checked. As a rough test of energies, one molecule's ligand exchanges in r²SCAN+rVV10 released this share of a whole cycle's measured heat, which includes the film's condensation: 72% for Al₂O₃. These checks, and any counts of repeated searches, are from calculations in our DFT code, another code. On our DFT code's structures for 81 cases, VASP's barriers and energies differed from that code's by a mean 0.016 eV in r²SCAN+rVV10 (1.4% of their mean size), by 0.009 eV or less in HSE06-D3(BJ) and RPBE (under 1%), and by 0.031 eV in rev-vdW-DF2 (3%). In the 38 quickest of 64 cases that were repeated whole, r²SCAN+rVV10's values differed by a median 0.013 eV (1%). But three of those searches ended with another path or site, and had values up to fourfold, or 1.5 eV, apart. RPBE has no dispersion term, so can put a state that dispersion binds, as it does a large adsorbed molecule, far too high. The methods' agreement is therefore also counted without it. A value “on a cluster” is a hybrid's on the slab, corrected to the named method on a cluster that is cut from it, and so isn't independent of that hybrid's."], "members": [{"member": "Al (monomer)", "note": "Its own record lists a doubt.", "r²SCAN+rVV10": -0.84, "CCSD(T) on a cluster": -0.81, "HSE06-D3(BJ)": -0.82, "rev-vdW-DF2": -0.68, "RPBE": 0.36, "ωB97M-V on a cluster": -0.8}, {"member": "In", "r²SCAN+rVV10": -0.7, "CCSD(T) on a cluster": -0.71, "HSE06-D3(BJ)": -0.72, "rev-vdW-DF2": -0.55, "RPBE": 0.35, "ωB97M-V on a cluster": -0.7}], "agreement": {"margin": 0.03, "all methods but CCSD(T) on a cluster and RPBE and ωB97M-V on a cluster": {"on_each_member's_sign": {"agree": 2, "disagree": 0}, "on_each_pair's_order": {"agree": 1, "disagree": 0}}, "all methods": {"on_each_member's_sign": {"agree": 0, "disagree": 2}, "on_each_pair's_order": {"agree": 0, "disagree": 0, "too_close_to_tell": 1}}, "HSE06-D3(BJ) against r²SCAN+rVV10": {"on_each_member's_sign": {"agree": 2, "disagree": 0}, "on_each_pair's_order": {"agree": 1, "disagree": 0}, "mean_difference": 0.0, "mean_absolute_difference_as_percent_of_the_mean_size": 2.6, "mean_absolute_difference_in_changes_between_members_as_percent_of_their_mean_size": 28.6}, "rev-vdW-DF2 against r²SCAN+rVV10": {"on_each_member's_sign": {"agree": 2, "disagree": 0}, "on_each_pair's_order": {"agree": 1, "disagree": 0}, "mean_difference": 0.155, "mean_absolute_difference_as_percent_of_the_mean_size": 20.1, "mean_absolute_difference_in_changes_between_members_as_percent_of_their_mean_size": 7.1}, "CCSD(T) on a cluster against r²SCAN+rVV10": {"on_each_member's_sign": {"agree": 2, "disagree": 0}, "on_each_pair's_order": {"agree": 1, "disagree": 0}, "mean_difference": 0.01, "mean_absolute_difference_as_percent_of_the_mean_size": 2.6, "mean_absolute_difference_in_changes_between_members_as_percent_of_their_mean_size": 28.6}, "RPBE against r²SCAN+rVV10": {"on_each_member's_sign": {"agree": 0, "disagree": 2}, "on_each_pair's_order": {"agree": 0, "disagree": 0, "too_close_to_tell": 1}, "mean_difference": 1.12, "mean_absolute_difference_as_percent_of_the_mean_size": 146.1, "mean_absolute_difference_in_changes_between_members_as_percent_of_their_mean_size": 107.1}, "ωB97M-V on a cluster against r²SCAN+rVV10": {"on_each_member's_sign": {"agree": 2, "disagree": 0}, "on_each_pair's_order": {"agree": 1, "disagree": 0}, "mean_difference": 0.02, "mean_absolute_difference_as_percent_of_the_mean_size": 2.6, "mean_absolute_difference_in_changes_between_members_as_percent_of_their_mean_size": 28.6}}}, {"quantity": "the reaction energy, in eV", "methods_and_checks": ["Plane-wave PAW DFT on slabs in VASP 6.6.1, with no zero-point terms. A learned potential proposed the structures, r²SCAN+rVV10 converged them, and any other method is a single point on those. This sort of step missed our check against measurements. Against 4 measured apparent activation energies, of silanes with silica's OH and of water with Al–CH₃, with zero-point terms added, r²SCAN+rVV10 was off by 0.27 eV on average (31% of their mean size), and too low in 2. On the same structures the error was 0.26 eV (30%) in HSE06-D3(BJ), 0.28 eV (33%) in rev-vdW-DF2, 0.48 eV (56%) in RPBE. Of 5 differences over 0.3 eV between those cases, r²SCAN+rVV10 had the right sign in 3, and was off by 0.45 eV (55%) on average. One reference was measured in supercritical CO₂, and one is our slope through two measured rates. No barrier of a metal precursor, or on a nitride, was checked. As a rough test of energies, one molecule's ligand exchanges in r²SCAN+rVV10 released this share of a whole cycle's measured heat, which includes the film's condensation: 72% for Al₂O₃. These checks, and any counts of repeated searches, are from calculations in our DFT code, another code. On our DFT code's structures for 81 cases, VASP's barriers and energies differed from that code's by a mean 0.016 eV in r²SCAN+rVV10 (1.4% of their mean size), by 0.009 eV or less in HSE06-D3(BJ) and RPBE (under 1%), and by 0.031 eV in rev-vdW-DF2 (3%). In the 38 quickest of 64 cases that were repeated whole, r²SCAN+rVV10's values differed by a median 0.013 eV (1%). But three of those searches ended with another path or site, and had values up to fourfold, or 1.5 eV, apart. RPBE has no dispersion term, so can put a state that dispersion binds, as it does a large adsorbed molecule, far too high. The methods' agreement is therefore also counted without it. A value “on a cluster” is a hybrid's on the slab, corrected to the named method on a cluster that is cut from it, and so isn't independent of that hybrid's."], "members": [{"member": "Al (monomer)", "note": "Its own record lists a doubt.", "r²SCAN+rVV10": -2.43, "CCSD(T) on a cluster": -2.53, "HSE06-D3(BJ)": -2.37, "rev-vdW-DF2": -2.26, "RPBE": -1.51, "ωB97M-V on a cluster": -2.45}, {"member": "In", "r²SCAN+rVV10": -1.72, "CCSD(T) on a cluster": -1.8, "HSE06-D3(BJ)": -1.68, "rev-vdW-DF2": -1.55, "RPBE": -0.82, "ωB97M-V on a cluster": -1.76}], "agreement": {"margin": 0.03, "all methods but CCSD(T) on a cluster and RPBE and ωB97M-V on a cluster": {"on_each_member's_sign": {"agree": 2, "disagree": 0}, "on_each_pair's_order": {"agree": 1, "disagree": 0}}, "all methods": {"on_each_member's_sign": {"agree": 2, "disagree": 0}, "on_each_pair's_order": {"agree": 1, "disagree": 0}}, "HSE06-D3(BJ) against r²SCAN+rVV10": {"on_each_member's_sign": {"agree": 2, "disagree": 0}, "on_each_pair's_order": {"agree": 1, "disagree": 0}, "mean_difference": 0.05, "mean_absolute_difference_as_percent_of_the_mean_size": 2.4, "mean_absolute_difference_in_changes_between_members_as_percent_of_their_mean_size": 2.8}, "rev-vdW-DF2 against r²SCAN+rVV10": {"on_each_member's_sign": {"agree": 2, "disagree": 0}, "on_each_pair's_order": {"agree": 1, "disagree": 0}, "mean_difference": 0.17, "mean_absolute_difference_as_percent_of_the_mean_size": 8.2, "mean_absolute_difference_in_changes_between_members_as_percent_of_their_mean_size": 0.0}, "CCSD(T) on a cluster against r²SCAN+rVV10": {"on_each_member's_sign": {"agree": 2, "disagree": 0}, "on_each_pair's_order": {"agree": 1, "disagree": 0}, "mean_difference": -0.09, "mean_absolute_difference_as_percent_of_the_mean_size": 4.3, "mean_absolute_difference_in_changes_between_members_as_percent_of_their_mean_size": 2.8}, "RPBE against r²SCAN+rVV10": {"on_each_member's_sign": {"agree": 2, "disagree": 0}, "on_each_pair's_order": {"agree": 1, "disagree": 0}, "mean_difference": 0.91, "mean_absolute_difference_as_percent_of_the_mean_size": 43.9, "mean_absolute_difference_in_changes_between_members_as_percent_of_their_mean_size": 2.8}, "ωB97M-V on a cluster against r²SCAN+rVV10": {"on_each_member's_sign": {"agree": 2, "disagree": 0}, "on_each_pair's_order": {"agree": 1, "disagree": 0}, "mean_difference": -0.03, "mean_absolute_difference_as_percent_of_the_mean_size": 1.4, "mean_absolute_difference_in_changes_between_members_as_percent_of_their_mean_size": 2.8}}}]}